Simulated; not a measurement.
{"formula": "VRh2Zn", "space_group": "Fm-3m", "property": "relaxed structure and formation energy", "method": {"name": "r²SCAN", "program": "dft", "known_error": "On magnetic metals in our tests, it missed measured formation enthalpies by 0.08 eV per atom and volumes by 2% on average. Its competing phases and elements may have used any of our builds. Put on one zero, their energies agreed within 0.13 meV per atom in nine of ten, but about one magnetic run in fifty ended in another state."}, "notes": ["A learned potential took the relaxation's first steps, and DFT finished it. No distortion of lower symmetry was looked for, except any that an order of spins or orbitals brings, so the crystal may be unstable against one.", "The hull is built from a list of measured and predicted phases of these elements, in the same method. Most of those were relaxed by a learned potential and then loosely by DFT, which in a few left the potential's cell as it was.", "In our tests the cohesive energies of 22 transition metals missed by 0.4 eV per atom on average, and a compound carries its elements' errors in proportion.", "The states at the Fermi level are averaged over about 0.1 eV.", "The formation energy is relative to bcc V, fcc Rh and hcp Zn.", "The relaxed crystal is itself among the listed phases, one from the Materials Project.", "r²SCAN can give a metal moments that are too large, or that the real one lacks, and can choose the wrong order."], "caution": "Some of these results are doubtful; see the notes after them.", "structure": {"cell": {"a": 5.988}, "sites": [["V", "4a", 0, 0, 0], ["Rh", "8c", 0.25, 0.25, 0.25], ["Zn", "4b", 0.5, 0.5, 0.5]], "relaxed_in": "r²SCAN", "before_relaxation": {"source": "a calculated one from the Materials Project", "space_group": "Fm-3m", "cell": {"a": 5.995}, "sites": [["V", "4a", 0, 0, 0], ["Rh", "8c", 0.25, 0.25, 0.25], ["Zn", "4b", 0.5, 0.5, 0.5]]}}, "values": {"formation_energy_eV_per_atom": -0.489, "energy_above_hull_meV_per_atom": 20, "cohesive_energy_eV_per_atom": 4.74, "band_gap_eV": 0.0, "states_at_fermi_level_per_eV_per_atom": 0.59, "unenhanced_sommerfeld_coefficient_mJ_per_K2_per_mol_of_atoms": 1.39, "density_g_per_cm3": 9.96, "volume_Å3_per_atom": 13.42, "magnetic_order": "ferromagnetic", "kind_of_order_is_decided_in_this_method": false, "net_moment_μB_per_formula_unit": 0.93, "dimensions_of_bonding": 3, "is_polar": false, "nearest_neighbours_Å": {"Rh–Zn": 2.59, "V–Rh": 2.59}, "neighbours": {"V": "8 Rh at 2.59 Å and 6 Zn at 2.99 Å", "Rh": "4 Zn at 2.59 Å, 4 V at 2.59 Å and 6 Rh at 2.99 Å", "Zn": "8 Rh at 2.59 Å and 6 V at 2.99 Å"}, "lowest_mixture_of_other_formulas": [{"formula": "VRh3Zn2", "space_group": "Cmmm", "share_of_atoms": 0.75, "formation_energy_eV_per_atom": -0.531, "structure_is_by_analogy": true}, {"formula": "VRh", "space_group": "Cmmm", "share_of_atoms": 0.25, "formation_energy_eV_per_atom": -0.442, "structure_is_from": "the Materials Project"}], "energy_above_that_mixture_meV_per_atom": 20}, "notes_on_the_results": {"notes": ["Another structure of this formula, one from Alexandria in space group P4/mmm, is level with the crystal, and has nearly the same volume.", "The magnetic order is undecided, since no other order was obtained on this structure.", "A distortion to a lower symmetry strains the crystal by up to 0.9% and shifts atoms by up to 0.05 Å, which is averaged out in the structure that is given."]}, "run_times": {"relaxation_and_ground_state": ["The learned potential PET-OMat, first guess at the structure, which DFT may not use (4 atoms): 7 s on 4 vCPUs (Intel Xeon).", "r²SCAN single point, 7 runs: from 4 s (4 atoms, 9×9×9 k-mesh, light settings) to 41 s (8 atoms, 768 k-points, spin-polarised) on 4 vCPUs (AMD EPYC), summing to 1.7 min.", "r²SCAN single point, 3 runs (16 atoms, spin-polarised): from 11 s (256 k-points, light settings) to 39 s (1,024 k-points) on 16 vCPUs (AMD EPYC), summing to 62 s.", "r²SCAN relaxation (4 atoms, 9×9×9 k-mesh, spin-polarised, 5 steps): 11 s on 4 vCPUs (AMD EPYC).", "r²SCAN relaxation, 3 runs (spin-polarised): from 11 s (4 atoms, 16×16×16 k-mesh, 5 steps) to 27 s (16 atoms, 200 k-points, 6 steps) on 16 vCPUs (AMD EPYC), summing to 53 s.", "r²SCAN single point with band energies (16 atoms, 1,024 k-points, bands at 112 k-points, spin-polarised): 45 s on 16 vCPUs (AMD EPYC).", "Together these used 51 vCPU-minutes."]}}